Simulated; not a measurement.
{"material": "amorphous SiO₂/largely crystalline HfO₂ with an oxide layer of 75% In and 25% Mg", "family": "dipole layers between amorphous silica and largely crystalline hafnia", "design": {"dopant": "Mg", "codopant": "In", "share": 75}, "added_cations_1e14_per_cm2": {"In": 5.44, "Mg": 1.81}, "method": "Learned potentials made this structure. NEP89 quenched the two films, and PET-MAD relaxed them, and then, with every mass set to 25 u, melted the middle of the stack at 5000 K, held it at 3200 K for 4.5 ps, cooled it to 1400 K in 9 ps and then to 100 K, and relaxed it. r²SCAN at 500 eV (PAW, Γ point, dipole correction) then relaxed it for up to 12 steps, towards 0.12 eV/Å. Atoms tagged 0 stayed where the potentials put them, and those tagged 2 moved as one body. The undoped stacks' and crystalline oxides' values were calculated beforehand in the DFT code, with the same PAW files. A threshold shift is the vacuum step of a blank, which is the same stack with a layer of HfO₂, less this stack's.", "check_against_measurements": "This method missed its check: for six elements, differences between mean shifts were 0.32 V off, where 0.25 was allowed and predicting no change gives 0.44. That supports a large change's direction, and not its size. The other quantities are unchecked. No measured shift was compared for In.", "limits": "There is no silicon channel, gate metal or fixed charge, and the layer was put at the interface by hand. The potentials have no explicit long-range electrostatics. PET-MAD's energies favour large dipoles more than r²SCAN's do, so it probably exaggerates differences between layers. The slab's free faces can set its gap. The melt's height is fixed by an assumed volume for each oxide, which the added thickness mostly repeats.", "note": "This is one small glass. Its step scatters from glass to glass by 0.6 to 1.2 V, depending on the layer, so only the mean of many is a prediction. A state's shares are as the DFT code divides it among the atoms, and another division would give other shares.", "zero_of_the_shifts": "The blank only adds HfO₂ to HfO₂, which should shift nothing, yet its vacuum step lies 0.26 ± 0.05 V from that of the stack with no layer, for an unknown cause. So the zero of these shifts is unsure by about that much, and those from the blank were mostly more negative than the measured ones.", "threshold_shift_of_all_cells_V": {"mean": -0.276, "standard_error": 0.065, "cells": 128, "mean_from_the_stack_with_no_layer": -0.012}, "r2SCAN": {"vacuum_step_hafnia_less_silica_eV": -2.26, "slab_gap_eV": 2.381, "highest_filled_state_shares": {"Si": 0.04, "O": 0.94, "Hf": 0.0, "In": 0.01, "Mg": 0.01}, "lowest_empty_state_shares": {"Si": 0.02, "O": 0.57, "Hf": 0.07, "In": 0.34, "Mg": 0.01}, "threshold_shift_V": 0.888, "largest_force_left_eV_per_angstrom": 0.43, "dopants": {"In": {"effective_coordination_number": 4.2, "oxygen_bond_angstrom": 2.082, "share_of_its_oxygens_on_Si": 0.32, "share_of_its_oxygens_on_Hf": 0.74}, "Mg": {"effective_coordination_number": 3.78, "oxygen_bond_angstrom": 2.013, "share_of_its_oxygens_on_Si": 0.5, "share_of_its_oxygens_on_Hf": 0.75}}, "Si_O_Si_bridges": 42, "oxygens_on_one_Si": 12, "O_O_bonds": 0}, "structure_from_the_learned_potentials": {"cell_angstrom": [10.5, 10.5, 28.0], "elements": "Si Si Si O Si O Si O O O O Si Si Si Si O O Si O Si Si O O Si O Si O O Si O O Si O Si O Si Si O Si Si Si O O O O O O O O Si O O O O Si O O O O O O O O O O O O O O O O O O Hf Hf O O O O O O O O O Hf O O O O O O O O Hf O O O Hf O Hf O O Hf O Hf Hf Hf O O O Hf O O Hf Hf O O Hf O O Hf Hf O O O Hf Hf O O Hf Hf O Hf O O O O Hf Hf O O Hf O O O O O In Mg In O O O O O Mg O In In O In In O", "tags": "1011110001110111010111011010011010000100011100000101010010010000010101112111121121112221222121112212112211222222221122221121211112112121121212211111111111111111111", "positions_angstrom": [[3.149, 7.192, 11.076], [4.583, 10.281, 5.949], [5.763, 5.959, 10.866], [1.092, 3.081, 12.259], [9.198, 8.92, 11.668], [8.232, 3.644, 9.933], [7.96, 3.932, 8.335], [3.571, 0.845, 5.191], [2.392, 4.998, 7.453], [10.007, 6.879, 17.364], [5.98, 6.847, 9.519], [8.663, 6.044, 11.589], [2.43, 1.911, 5.708], [2.909, 4.492, 15.627], [4.279, 3.308, 10.172], [3.079, 0.624, 9.694], [4.439, 0.126, 7.552], [10.072, 3.389, 12.686], [9.932, 1.533, 7.207], [8.288, 2.156, 10.618], [6.496, 0.076, 11.704], [4.582, 6.711, 11.686], [4.771, 2.489, 8.73], [3.417, 10.297, 11.059], [5.409, 4.466, 10.404], [3.667, 1.329, 8.354], [3.089, 6.535, 9.588], [2.744, 3.464, 5.28], [8.448, 7.494, 6.506], [9.128, 7.406, 12.362], [4.279, 2.515, 11.629], [3.612, 7.319, 6.236], [2.037, 1.896, 18.687], [7.721, 10.218, 5.768], [0.664, 5.128, 5.587], [2.115, 6.365, 8.285], [6.062, 6.389, 7.975], [6.41, 0.567, 13.258], [2.249, 4.91, 5.828], [8.604, 1.15, 8.061], [9.87, 1.815, 5.604], [2.624, 0.423, 12.298], [9.921, 8.63, 10.216], [8.836, 6.299, 9.988], [9.361, 3.34, 5.266], [0.924, 1.578, 5.139], [7.606, 2.42, 7.876], [9.434, 7.773, 7.784], [8.337, 8.736, 5.466], [9.853, 7.329, 9.254], [4.711, 6.505, 7.114], [6.849, 1.493, 10.941], [7.852, 10.403, 7.38], [6.879, 3.561, 14.139], [9.651, 4.77, 6.01], [9.295, 4.494, 7.582], [0.688, 6.433, 9.047], [6.132, 10.405, 5.422], [3.072, 6.178, 5.18], [9.718, 4.886, 12.064], [4.128, 8.732, 5.65], [7.008, 7.414, 7.2], [8.808, 6.131, 5.676], [6.715, 4.896, 7.964], [2.352, 7.602, 7.246], [10.11, 9.883, 12.547], [8.712, 0.802, 5.024], [1.98, 6.49, 12.044], [2.51, 1.845, 7.335], [9.01, 1.08, 9.62], [7.081, 5.838, 11.825], [9.065, 2.311, 12.011], [8.581, 1.656, 22.902], [3.287, 6.943, 18.893], [8.895, 10.411, 18.809], [3.472, 8.166, 14.184], [1.058, 1.061, 14.958], [8.551, 3.406, 20.948], [1.943, 5.408, 18.654], [9.779, 5.02, 19.169], [0.896, 8.642, 22.976], [9.826, 3.372, 17.161], [4.451, 7.07, 17.276], [9.981, 3.31, 14.262], [4.705, 5.144, 21.432], [8.584, 8.648, 22.912], [8.548, 10.395, 20.956], [4.381, 4.604, 16.285], [5.825, 3.397, 21.136], [3.335, 1.648, 22.914], [8.554, 6.906, 20.947], [1.987, 3.625, 16.714], [0.581, 6.9, 21.147], [0.488, 5.087, 17.38], [2.81, 3.858, 9.989], [0.288, 8.326, 15.229], [3.337, 8.639, 22.902], [7.295, 6.897, 22.528], [9.827, 8.576, 19.365], [9.961, 5.152, 21.433], [4.523, 5.145, 19.177], [7.274, 1.026, 18.388], [7.29, 3.402, 22.528], [3.302, 6.878, 20.954], [8.322, 7.118, 18.833], [2.642, 0.039, 18.938], [9.961, 8.647, 21.445], [3.296, 10.401, 20.958], [3.296, 3.388, 20.948], [3.335, 5.135, 22.908], [9.962, 1.65, 21.44], [0.894, 1.65, 22.971], [0.892, 5.15, 22.966], [7.292, 10.399, 22.536], [5.825, 10.189, 18.586], [7.262, 8.845, 19.101], [0.573, 3.4, 21.15], [2.046, 10.395, 22.546], [6.146, 8.645, 22.96], [0.574, 10.397, 21.162], [8.328, 3.553, 15.375], [5.822, 5.395, 17.531], [6.14, 5.148, 22.958], [7.233, 6.902, 17.014], [8.582, 5.156, 22.899], [8.704, 7.453, 15.684], [2.384, 1.877, 13.588], [4.399, 8.81, 19.333], [4.063, 1.569, 14.515], [2.045, 6.891, 22.539], [0.565, 8.737, 17.356], [8.046, 8.942, 14.536], [4.704, 1.649, 21.438], [0.358, 0.105, 17.997], [6.142, 1.654, 22.961], [7.239, 5.36, 19.098], [2.836, 3.921, 14.14], [4.713, 8.643, 21.436], [8.431, 3.51, 18.796], [5.82, 10.398, 21.152], [1.851, 8.332, 18.861], [2.045, 3.396, 22.537], [5.827, 6.894, 21.137], [9.008, 9.191, 17.022], [7.163, 3.786, 17.141], [1.873, 5.855, 15.733], [2.89, 8.758, 10.941], [4.001, 8.715, 15.99], [2.972, 3.634, 18.936], [0.88, 1.836, 16.894], [5.592, 9.899, 16.6], [9.538, 1.798, 19.376], [4.463, 1.09, 19.142], [8.535, 1.289, 15.424], [7.664, 9.478, 11.452], [1.72, 4.628, 11.285], [2.563, 9.831, 17.002], [1.723, 7.207, 14.044], [9.856, 10.356, 14.487], [5.044, 10.112, 11.209], [6.907, 0.056, 15.191], [5.416, 2.531, 13.311], [8.885, 5.536, 15.261]]}, "structure_after_r2SCAN": {"cell_angstrom": [10.5, 10.5, 28.0], "elements": "Si Si Si O Si O Si O O O O Si Si Si Si O O Si O Si Si O O Si O Si O O Si O O Si O Si O Si Si O Si Si Si O O O O O O O O Si O O O O Si O O O O O O O O O O O O O O O O O O Hf Hf O O O O O O O O O Hf O O O O O O O O Hf O O O Hf O Hf O O Hf O Hf Hf Hf O O O Hf O O Hf Hf O O Hf O O Hf Hf O O O Hf Hf O O Hf Hf O Hf O O O O Hf Hf O O Hf O O O O O In Mg In O O O O O Mg O In In O In In O", "tags": "1011110001110111010111011010011010000100011100000101010010010000010101112111121121112221222121112212112211222222221122221121211112112121121212211111111111111111111", "positions_angstrom": [[3.143, 7.18, 10.995], [4.583, 10.281, 5.949], [5.761, 5.947, 10.864], [1.044, 3.002, 12.181], [9.191, 8.948, 11.626], [8.234, 3.656, 9.93], [7.96, 3.932, 8.335], [3.571, 0.845, 5.191], [2.392, 4.998, 7.453], [9.888, 7.091, 17.199], [5.977, 6.832, 9.524], [8.66, 6.063, 11.574], [2.43, 1.911, 5.708], [2.782, 4.645, 15.278], [4.293, 3.324, 10.15], [3.06, 0.638, 9.687], [4.439, 0.126, 7.552], [10.049, 3.387, 12.614], [9.932, 1.533, 7.207], [8.272, 2.165, 10.593], [6.469, 0.113, 11.625], [4.541, 6.659, 11.667], [4.771, 2.489, 8.73], [3.43, 10.264, 11.004], [5.477, 4.416, 10.47], [3.667, 1.329, 8.354], [3.16, 6.562, 9.51], [2.744, 3.464, 5.28], [8.448, 7.494, 6.506], [9.139, 7.434, 12.356], [4.214, 2.49, 11.595], [3.612, 7.319, 6.236], [1.986, 2.062, 18.384], [7.721, 10.218, 5.768], [0.664, 5.128, 5.587], [2.115, 6.365, 8.285], [6.062, 6.389, 7.975], [6.29, 0.646, 13.162], [2.249, 4.91, 5.828], [8.604, 1.15, 8.061], [9.87, 1.815, 5.604], [2.664, 0.351, 12.288], [9.913, 8.642, 10.194], [8.843, 6.313, 9.984], [9.361, 3.34, 5.266], [0.924, 1.578, 5.139], [7.606, 2.42, 7.876], [9.434, 7.773, 7.784], [8.337, 8.736, 5.466], [9.865, 7.332, 9.242], [4.711, 6.505, 7.114], [6.815, 1.518, 10.857], [7.852, 10.403, 7.38], [6.862, 3.73, 13.963], [9.651, 4.77, 6.01], [9.295, 4.494, 7.582], [0.708, 6.477, 9.051], [6.132, 10.405, 5.422], [3.072, 6.178, 5.18], [9.645, 4.89, 12.097], [4.128, 8.732, 5.65], [7.008, 7.414, 7.2], [8.808, 6.131, 5.676], [6.715, 4.896, 7.964], [2.352, 7.602, 7.246], [10.146, 9.885, 12.49], [8.712, 0.802, 5.024], [1.945, 6.513, 11.932], [2.51, 1.845, 7.335], [9.01, 1.083, 9.621], [7.075, 5.914, 11.826], [9.013, 2.298, 12.008], [8.404, 1.781, 22.648], [3.112, 7.05, 18.631], [8.768, 10.53, 18.541], [3.368, 8.32, 13.923], [1.001, 1.072, 14.801], [8.374, 3.532, 20.693], [1.763, 5.603, 18.224], [9.564, 5.187, 18.869], [0.719, 8.767, 22.721], [9.7, 3.422, 16.978], [4.348, 7.184, 17.047], [9.988, 3.344, 14.202], [4.528, 5.269, 21.178], [8.408, 8.773, 22.657], [8.371, 10.52, 20.701], [4.237, 4.725, 15.987], [5.648, 3.523, 20.881], [3.158, 1.774, 22.66], [8.377, 7.031, 20.692], [1.782, 3.77, 16.28], [0.404, 7.026, 20.892], [0.239, 5.226, 16.88], [2.858, 3.965, 10.045], [0.207, 8.432, 15.058], [3.16, 8.764, 22.648], [7.118, 7.022, 22.274], [9.668, 8.716, 19.116], [9.784, 5.277, 21.179], [4.336, 5.259, 18.922], [7.144, 1.14, 18.106], [7.112, 3.527, 22.274], [3.125, 7.003, 20.7], [8.199, 7.171, 18.596], [2.542, 0.171, 18.689], [9.784, 8.772, 21.191], [3.118, 10.526, 20.703], [3.119, 3.514, 20.694], [3.158, 5.26, 22.654], [9.785, 1.775, 21.186], [0.717, 1.775, 22.716], [0.715, 5.275, 22.712], [7.116, 10.524, 22.282], [5.705, 10.298, 18.367], [7.156, 8.954, 18.793], [0.396, 3.525, 20.895], [1.869, 10.521, 22.291], [5.969, 8.77, 22.705], [0.397, 10.522, 20.908], [8.279, 3.553, 15.213], [5.671, 5.514, 17.269], [5.963, 5.274, 22.703], [7.157, 6.974, 16.727], [8.405, 5.281, 22.644], [8.662, 7.562, 15.477], [2.352, 1.855, 13.456], [4.26, 8.946, 19.086], [3.995, 1.762, 14.488], [1.868, 7.017, 22.284], [0.485, 8.877, 17.176], [7.931, 9.018, 14.335], [4.527, 1.774, 21.184], [0.288, 0.242, 17.838], [5.965, 1.78, 22.707], [7.019, 5.484, 18.865], [2.796, 4.08, 13.755], [4.536, 8.768, 21.181], [8.28, 3.623, 18.562], [5.643, 10.524, 20.897], [1.725, 8.496, 18.705], [1.868, 3.521, 22.282], [5.65, 7.019, 20.883], [8.955, 9.407, 16.693], [7.044, 3.905, 16.902], [1.771, 6.006, 15.354], [2.884, 8.746, 10.868], [3.888, 8.8, 15.742], [2.781, 3.842, 18.66], [0.776, 1.964, 16.676], [5.447, 9.979, 16.412], [9.383, 1.917, 19.142], [4.356, 1.216, 18.933], [8.398, 1.405, 15.236], [7.67, 9.536, 11.432], [2.105, 4.541, 11.686], [2.445, 9.883, 16.775], [1.573, 7.446, 13.763], [9.76, 10.442, 14.384], [5.054, 10.077, 11.107], [6.811, 0.101, 15.064], [5.377, 2.642, 13.236], [9.12, 5.565, 15.33]]}, "run_times": ["melt and quench of 2 cells with the learned potential PET-MAD, 64 runs (163 atoms): 2,043 to 5,865 s each on 4 vCPUs (AMD EPYC, Intel Xeon).", "r²SCAN relaxation, 128 runs (163 atoms): 87 to 713 s each on 16 vCPUs (AMD EPYC, Intel Xeon).", "HSE06 single point, 4 runs (163 atoms): 634 to 851 s each on 16 vCPUs (AMD EPYC, Intel Xeon)."]}